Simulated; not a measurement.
{"formula": "CrFe3", "space_group": "Cmmm", "property": "magnetic ground state among collinear orders", "method": {"name": "r²SCAN", "program": "dft", "known_error": "On metals of V to Ni other than oxides and halides in our tests, it told rightly whether a magnet has a net moment or is an antiferromagnet in 82 of 96, made strong magnets' net moments 14% too large on average, and gave moments to 13 of 22 that have no magnetic order. Its competing phases and elements may have used any of our builds. Put on one zero, their energies agreed within 0.13 meV per atom in nine of ten, but about one magnetic run in fifty ended in another state."}, "notes": ["The moments are spins alone, and a site's is that within a sphere whose radius is about 0.4 of its atom's shortest bond.", "A label such as Fe1 counts that element's sites, in the structure's order.", "The polarisation is averaged over about 0.1 eV.", "Moments that are too large can reverse the polarisation's sign, as they do in iron.", "r²SCAN puts the magnetic metals Cr, Fe and Co too low in energy beside many of their compounds, so one that has been made can seem unstable, most of all where that element is among its competing phases.", "In our tests r²SCAN made most magnetic metals' net moments too large, a few by over half. A weak moment can be several times too large, and even a large one may not be real."], "caution": "Some of these results are doubtful; see the notes after them.", "structure": {"cell": {"a": 2.861, "b": 3.986, "c": 8.071}, "sites": [["Cr", "2a", 0, 0, 0], ["Fe", "2d", 0, 0, 0.5], ["Fe", "4l", 0, 0.5, 0.2496]], "relaxed_in": "r²SCAN", "starting_structure": "a calculated one from the Alexandria database"}, "values": {"magnetic_order": "ferrimagnetic", "kind_of_order_is_decided_in_this_method": true, "net_moment_μB_per_formula_unit": 6.82, "magnetisation_T": 1.73, "site_moments_μB": {"Cr": -0.61, "Fe1": 2.72, "Fe2": 2.6}, "spin_polarisation_at_fermi_level_percent": 25, "list_of_orders": [{"order": "parallel spins on Fe1 and Fe2 with Cr opposed", "energy_meV_per_magnetic_atom": 0}, {"order": "spins opposed in none of the Fe1–Fe1 pairs at 2.45 Å, none of the Fe1–Fe2 pairs at 2.48 Å and half of the Fe2–Fe2 pairs at 4.04 Å (no moment on Cr)", "energy_meV_per_magnetic_atom": 10.3}, {"order": "spins opposed in none of the Cr–Cr pairs at 2.45 Å, none of the Fe1–Fe1 pairs at 2.45 Å, half of the Cr–Fe2 pairs at 2.47 Å, half of the Fe1–Fe2 pairs at 2.48 Å and all of the Fe2–Fe2 pairs at 4.04 Å (0.2 μB on Cr)", "energy_meV_per_magnetic_atom": 90}, {"order": "spins opposed in all of the Cr–Cr pairs at 2.45 Å, all of the Fe1–Fe1 pairs at 2.45 Å, all of the Cr–Fe2 pairs at 2.47 Å, none of the Fe1–Fe2 pairs at 2.48 Å and none of the Fe2–Fe2 pairs at 4.04 Å (1.7 μB on Cr)", "energy_meV_per_magnetic_atom": 251}]}, "ground_state": {"method": "r²SCAN", "program": "dft", "energy_above_hull_meV_per_atom": 120}, "notes_on_the_results": {"notes": ["By their coarse meshes of k-points, the list's energies can be several meV off.", "Spins are parallel out to 2.45 Å, and opposed in all of the Cr–Fe2 pairs at 2.47 Å and in none of the Fe1–Fe2 pairs at 2.48 Å.", "This is the lowest state found from 22 collinear starts. The list's distances and energies, per Cr or Fe atom, are from rougher runs with fewer k-points, on the structure relaxed from parallel spins. With the two compared states relaxed and with the full k-points, the best other state whose large spins aren't parallel lies 10.0 meV per Cr or Fe atom higher. The list leaves out further states, from +192 up."]}}